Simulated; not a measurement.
{"formula": "NaY(PO4)F", "space_group": "C2/m", "property": "electric field gradients and quadrupole couplings", "method": {"name": "r²SCAN", "program": "dft", "known_error": "In our tests on 74 crystals, 83 quadrupole couplings of various elements lay typically 10% from the measured ones, and within 25% four times in five, though small ones can be far off."}, "notes": ["The gradients are for atoms at rest. Vzz is the tensor's principal value of largest size. A coupling is the size of eQVzz/h, for the isotope's tabulated quadrupole moment Q (Stone, IAEA, INDC(NDS)-0833, 2021). A site's number counts its element's sites in the structure's order.", "The remaining notes are on the crystal's structure and ground state.", "The gap in r²SCAN is typically 20 to 30% too narrow, by our tests."], "caution": "Some of these results are doubtful; see the notes after them.", "structure": {"cell": {"a": 8.916, "b": 6.936, "c": 6.472, "beta": 105.99}, "sites": [["Na", "4g", 0, 0.205, 0], ["Y", "4i", 0.2172, 0, 0.6175], ["P", "4i", 0.346, 0, 0.2233], ["O", "4i", 0.2411, 0, 0.992], ["O", "4i", 0.4821, 0, 0.7744], ["O", "8j", 0.1938, 0.3243, 0.6544], ["F", "4i", 0.0192, 0, 0.3096]], "relaxed_in": "r²SCAN", "starting_structure": "a calculated one from the Materials Project"}, "values": {"sites": {"Na": {"Vzz_1e21_V_per_m2": 0.69, "asymmetry": 0.12, "Vzz_axis": "at 88° to its shortest bond (to F)", "isotope": "23Na", "quadrupole_coupling_size_MHz": 1.73, "highest_NQR_line_MHz": 0.868}, "Y": {"Vzz_1e21_V_per_m2": 1.49, "asymmetry": 0.83}, "P": {"Vzz_1e21_V_per_m2": 1.13, "asymmetry": 0.69}, "O1": {"Vzz_1e21_V_per_m2": 8.16, "asymmetry": 0.05, "isotope": "17O", "quadrupole_coupling_size_MHz": 5.05, "highest_NQR_line_MHz": 1.51}, "O2": {"Vzz_1e21_V_per_m2": 8.76, "asymmetry": 0.37, "isotope": "17O", "quadrupole_coupling_size_MHz": 5.42, "highest_NQR_line_MHz": 1.59}, "O3": {"Vzz_1e21_V_per_m2": 8.29, "asymmetry": 0.31, "isotope": "17O", "quadrupole_coupling_size_MHz": 5.13, "highest_NQR_line_MHz": 1.51}, "F": {"Vzz_1e21_V_per_m2": -1.57, "asymmetry": 0.42}}}, "ground_state": {"method": "r²SCAN", "program": "dft", "energy_above_hull_meV_per_atom": 2, "magnetic_order": "none"}, "notes_on_the_results": {"notes": ["Where the asymmetry is near 1, Vzz's sign and axis say little."]}, "run_times": {"this_property": ["r²SCAN single point with electric field gradients (16 atoms, 243 k-points): 7 s on 16 vCPUs (AMD EPYC)."]}}